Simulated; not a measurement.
{"fragment": "SiBr", "formula": "SiBr", "face": "tetragonal WSi₂(112)", "about": "Part of a network of reactions for the thermal atomic layer deposition of WSi2 on itself. The slab was cut from the crystal at rev-vdW-DF2's lattice (a = 3.226, c = 7.858 Å), and is 8.4 Å thick, with its lowest 57% of atoms held and Si outermost. In rev-vdW-DF2 it had the lowest surface energy of 19 endings of 9 low-index faces that aren't polar, each in its smallest cell, at chemical potentials midway between those of the film's equilibria with its two neighbouring solids. In rev-vdW-DF2's tests of this slab with Cl, CO and an adatom, a finer k-mesh than the energies' moved an energy of adsorption by up to 0.005 eV (0.3%), a wider cell (where the site was the same) by 0.04 eV (2.4%), and more held layers by 0.09 eV (5.5%), where the percentages are of those energies' mean size. Its outer atoms shift off their symmetric places, in patterns that lie within 0.02 eV a cell of one another. The film is taken to be this form of the crystal, though it may grow in another, or be amorphous.", "method": "Plane-wave PAW DFT. rev-vdW-DF2 made the structures and vibrations, from starts that learned potentials proposed, and r²SCAN+rVV10, optB88-vdW and RPBE are single points on those structures. optB88-vdW is close kin to rev-vdW-DF2, so their agreement shows little, and RPBE has no dispersion, so it binds large fragments too weakly. A star marks what is adsorbed. Each fragment is alone in its cell on a clean face, where a film that grows is crowded and rough. Energies are electronic, with no zero-point energy unless they say so. The slab is W24Si60, with its lowest 48 atoms held, in a cell of 1.24 nm² by 25 Å, with a dipole correction. Its k-mesh is 2×2 shifted for structures and 3×3 for energies, which are extrapolated from a Gaussian smearing of 0.2 eV. Each energy had a search for lower electronic states. rev-vdW-DF2's also tested for a magnet, and the other methods have spin only where it found one. Free molecules and solids were relaxed in rev-vdW-DF2 too, in cells and meshes of their own, and each method has one cutoff for them and the slab. Atoms count as bonded within 1.22 times the sum of their covalent radii plus 0.1 Å, and hollows of different stacking aren't told apart. Wavenumbers are with the slab held still, so by the reduced mass the stretch of a bond to one of its atoms is too low, by up to about half where that atom is much the lighter.", "search": "The learned potential PET-MAD relaxed 40 starts, which were made by docking it at random sites. It then tried 16 changes to the lowest. Another learned potential relaxed 48 more starts. DFT relaxed 3 of the proposed structures.", "known_errors": ["Against 9 binding energies of H, O and small molecules on Ru, Rh and Ir, derived from measurements, the mean absolute error was 0.33 eV (29% of the mean size) in rev-vdW-DF2, 0.49 (43%) in r²SCAN+rVV10, 0.33 (29%) in optB88-vdW and 0.29 (25%) in RPBE. In rev-vdW-DF2, all of them were too strong. RPBE's error is mostly that of NH₃ and two alkanes, which it binds too weakly or not at all. In rev-vdW-DF2, 7 differences between them of over 0.2 eV (0.61 on average) were 25% off, and 100% had the right sign. So rev-vdW-DF2 missed our pass mark (0.2 eV and 25%, with differences under 50% off and 85% right in sign). Trends between faces are barely tested. No measured case had a halogen, a precursor or a large ligand, or was on Mo or a compound.", "A random 75 early fragments were searched again, about three times as hard and from another seed. In rev-vdW-DF2 that found a state over 0.1 eV lower (3% of a mean formation energy) in 6 of them, by at most 0.8 eV. The larger ones among them had had about 50 to 65 starts on PET-MAD, where later ones have 112."], "first_starts_that_became_something_else_on_PET-MAD": {"Br* + Si*": 7}, "formation_energy_eV": {"reaction": "SiH4(g) + HBr(g) → SiBr* + 2.5 H2(g)", "rev-vdW-DF2": -1.2, "r²SCAN+rVV10": -1.24, "optB88-vdW": -1.15, "RPBE": -0.7, "range": "0.54 eV, 50% of their mean size (0.09 eV without RPBE)", "signs": "agree"}, "in_rev-vdW-DF2": {"bonded": "Si to 2 Si and 1 W", "bonds_to_the_slab_Å": {"Si1–Si(s)": [2.3, 2.3], "Si1–W(s)": [2.51]}, "own_bonds_Å": {"Si1–Br2": 2.25}, "bader_charge_e": -0.09, "bader_charges_e": {"Si1": 0.55, "Br2": -0.63}, "work_function_eV": {"clean": 4.63, "with_it": 4.7}, "d_band_centre_of_the_bonded_atoms_when_clean_eV": -0.31, "largest_move_of_a_slab_atom_Å": 0.52, "wavenumbers_cm-1": "35 36 137 211 324 481", "poses_and_their_eV_above_it_on_the_structures_mesh": [["Si to 2 Si and 1 W", 0.0], ["Si to 4 Si and 1 W", 0.03]], "structure_Å": "Si1 0.00 0.00 1.04; Br2 -1.01 -0.19 3.04; W(s) -0.07 -1.18 -1.18; Si(s) -1.02 1.41 -0.46; Si(s) 2.13 0.29 0.22"}, "run_times": ["a search for a fragment's poses with the learned potential PET-MAD (86 atoms): 122 s on 16 vCPUs (AMD EPYC).", "relaxations with a learned potential, and not DFT (86 atoms): 6 s on one shared H100.", "rev-vdW-DF2 relaxation of a slab, 4 runs (84 to 86 atoms): 26 to 234 s each on 16 vCPUs (AMD EPYC, Intel Xeon).", "rev-vdW-DF2 single point on a slab, with a search for lower electronic states, 4 runs (84 to 86 atoms): 16 to 354 s each on 16 vCPUs (AMD EPYC, Intel Xeon).", "r²SCAN+rVV10 single point on a slab, with a search for lower electronic states, 2 runs (84 to 86 atoms): 66 to 82 s each on 16 vCPUs (AMD EPYC).", "optB88-vdW single point on a slab, with a search for lower electronic states, 2 runs (84 to 86 atoms): 29 s each on 16 vCPUs (AMD EPYC).", "RPBE single point on a slab, with a search for lower electronic states, 2 runs (84 to 86 atoms): 19 to 31 s each on 16 vCPUs (AMD EPYC).", "rev-vdW-DF2 force constants of an adsorbate by finite differences in the DFT code (86 atoms): 107 s on 16 vCPUs (AMD EPYC)."]}